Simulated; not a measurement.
{"formula": "Mn2O(PO4)", "space_group": "Pnma", "property": "band gap", "method": {"name": "HSE06, without phonons or spin–orbit coupling", "program": "dft", "known_error": "In our tests on 44 magnetic insulators of 3d metals, HSE06 missed the measured gap, mostly an edge of absorption, by 0.7 eV on average, and was usually too wide."}, "notes": ["Whether the gap is direct is judged in the zone of the magnetic cell, which is twice as large as the crystal's primitive cell and folds its bands.", "Excitations within a partly filled d shell can absorb light far below this gap.", "The remaining notes are on the crystal's structure and ground state.", "r²SCAN+U can choose the wrong magnetic order, or give one to a crystal that really has none."], "structure": {"cell": {"a": 8.109, "b": 6.143, "c": 7.717}, "sites": [["Mn", "4a", 0, 0, 0], ["Mn", "4c", 0.1496, 0.25, 0.3796], ["P", "4c", 0.3184, 0.25, 0.8312], ["O", "4c", 0.048, 0.25, 0.1376], ["O", "4c", 0.3628, 0.25, 0.6358], ["O", "4c", 0.4733, 0.25, 0.9387], ["O", "8d", 0.2145, 0.0428, 0.865]], "relaxed_in": "r²SCAN+U (U = 1.7 eV on Mn)", "starting_structure": "a calculated one from the Materials Project"}, "values": {"band_gap_eV": 2.54, "gap_type": "direct", "least_direct_gap_eV": 2.54, "sizes_of_the_largest_moments_within_atomic_spheres_μB": {"Mn": 4.08}}, "ground_state": {"method": "r²SCAN+U", "program": "dft", "energy_above_hull_meV_per_atom": 4, "band_gap_eV": 1.32, "magnetic_order": "antiferromagnetic"}, "run_times": {"this_property": ["HSE06 single point with band energies (64 atoms, 8 k-points, bands at 4 k-points, spin-polarised): 1.9 min on 32 vCPUs (AMD EPYC)."]}}